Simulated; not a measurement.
{"formula": "Sc6Ge2SbS3", "space_group": "C2/m", "property": "orbital make-up of the electronic states", "method": {"name": "r²SCAN, with Löwdin's projections of the states", "program": "our DFT code", "known_error": "In our tests on 61 crystals, our DFT code and VASP agreed within 0.05 eV on a centre and 1 point on a share nine times in ten, but another choice of orbitals often changes a share by 10 to 60% of itself, and typically moves a centre by 0.1 eV, or by 0.3 for an early metal's d and 0.7 for a metal's p."}, "notes": ["Our DFT code projects the states on free atoms' orbitals, made orthogonal by Löwdin's method, and our own script averages over energy, so counts and shares are approximate.", "A shell's centre is the mean energy of the middle 80% of its filled states, over all its element's atoms, and its marks are the means around their 10% and 90% points. Its count includes its share of the bonds, so a formally empty shell has one too.", "Energies are from the Fermi level, and states are counted down to −17 eV. A shell may have gaps between its marks, so its centre is a mean and needn't be a level. Weight in a distant band can pull a mark far out, and the centre too.", "Densities of states are of both spins, and are converged to about 5%, except beside narrow peaks and in dips. Those at the Fermi level are averaged over about 0.1 eV, so beside a steep edge they take in its tail.", "The rest of the states lies in shells that aren't named, such as most elements' outer s, or in no orbital, as between the atoms. Most metals' empty p shells aren't projected on, so their neighbours' counts and shares take in part of that weight.", "The d shell of Sc is wide enough to take in part of the neighbours' states, so its weight in the filled states and at the Fermi level can be too high.", "These states are calculated without spin–orbit coupling, which would split Sb 5p."], "values": {"filled_shells": {"Sc 3d": {"electrons_per_atom": 1.8, "centre_eV": -2.79, "lower_mark_eV": null, "upper_mark_eV": -0.6}, "Ge 4s": {"electrons_per_atom": 1.4, "centre_eV": -8.46, "lower_mark_eV": -9.1, "upper_mark_eV": -6.9}, "Ge 4p": {"electrons_per_atom": 3.4, "centre_eV": -1.98, "lower_mark_eV": -4.1, "upper_mark_eV": -0.9}, "Sb 5s": {"electrons_per_atom": 1.5, "centre_eV": -9.91, "lower_mark_eV": -10.4, "upper_mark_eV": -8.0}, "Sb 5p": {"electrons_per_atom": 3.9, "centre_eV": -2.85, "lower_mark_eV": -4.9, "upper_mark_eV": -1.3}, "S 3p": {"electrons_per_atom": 4.8, "centre_eV": -5.0, "lower_mark_eV": -6.0, "upper_mark_eV": -3.6}}, "states_at_the_fermi_level_per_eV_per_atom": 0.23, "mean_states_per_eV_per_atom_in_ranges_from_the_fermi_level": {"−1.5 to 0 eV": 0.34, "−0.3 to 0 eV": 0.2, "0 to 0.3 eV": 0.3, "0 to 1.5 eV": 0.58}, "shares_at_the_fermi_level_percent": {"Sc 3d": 77, "Ge 4p": 9, "S 3p": 5, "Sb 5p": 4, "the rest": 6}, "states_at_the_fermi_level_per_eV_per_atom_of_its_element": {"Sc 3d": 0.34, "Ge 4s": 0.001, "Ge 4p": 0.12, "Sb 5s": 0.001, "Sb 5p": 0.12, "S 3p": 0.041}}, "structure": {"cell": {"a": 16.804, "b": 3.839, "c": 7.734, "beta": 103.56}, "sites": [["Sc", "4i", 0.1685, 0, 0.5826], ["Sc", "4i", 0.1735, 0, 0.0928], ["Sc", "4i", 0.4978, 0, 0.7315], ["Ge", "4i", 0.3332, 0, 0.6656], ["Sb", "2a", 0, 0, 0], ["S", "2c", 0, 0, 0.5], ["S", "4i", 0.3345, 0, 0.1668]], "relaxed_in": "r²SCAN", "starting_structure": "a calculated one from the Alexandria database"}, "ground_state": {"method": "r²SCAN", "program": "our DFT code", "energy_above_hull_meV_per_atom": 48, "magnetic_order": "none"}, "notes_on_the_results": {"notes": ["Part of Sc 3d lies far down, among the s bands, which pull its lower mark down to −7.6 eV, so that isn't given as a value.", "Within 1.5 eV of the Fermi level the density of states, per eV and atom and averaged over about 0.1 eV, is highest (1.17) at the upper end of that range. Within 1.5 eV of the Fermi level it is lowest (0.18) at −0.35 eV."]}, "run_times": {"this_property": ["Our DFT code, r²SCAN single point with density of states (12 atoms, 500 k-points, 2,916-point k-mesh for the density of states): 1.7 min on 16 vCPUs (AMD EPYC)."]}}